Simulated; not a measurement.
{"formula": "Sr3MgO", "space_group": "Pm-3m", "property": "magnetic moments under pressure", "method": {"name": "r²SCAN+rVV10, from cells of slightly less and more volume with the shape and atoms relaxed, at 0 K", "program": "dft", "known_error": "In our tests of r²SCAN on three strongly magnetic metals, the net moment's fall with pressure was within 12% of the measured one in two of them, but three times too small in YFe₂, and in 29 crystals whose d ln m/d ln V was 1 or more, another meta-GGA found no magnetic order in half, and typically differed by a factor of two in the rest."}, "caution": "Some of these results are doubtful; see the notes after them.", "structure": {"cell": {"a": 5.282}, "sites": [["Sr", "3c", 0, 0.5, 0.5], ["Mg", "1a", 0, 0, 0], ["O", "1b", 0.5, 0.5, 0.5]], "relaxed_in": "r²SCAN+rVV10", "starting_structure": "a calculated one from the Alexandria database"}, "values": {"log_moment_slope_with_log_volume": null, "hydrostatic_bulk_modulus_GPa": 35.0}, "ground_state": {"method": "r²SCAN+rVV10", "program": "dft", "energy_above_hull_meV_per_atom": 68, "magnetic_order": "ferromagnetic", "kind_of_order_is_decided_in_this_method": false}, "notes_on_the_results": {"notes": ["With 2% less and more volume (steps of 0.02 in ln V), and the shape and atoms relaxed, in the same magnetic order, the pressure changes by +0.73 and −0.67 GPa, which is a bulk modulus of 35.0 GPa.", "The integral of the spin density's size, which is 0.07 μB per atom, changes by −0.21% when squeezed and by −0.92% when stretched. Those make no single slope, as where the spin state changes. The squeezed side alone gives a d ln m/d ln V of 0.11 and the stretched side −0.46, and neither counts as a result.", "The remaining notes are on the crystal's structure and ground state.", "The magnetic order is undecided, since the lowest states are too close to rank with confidence. DFT often gives a metal weak moments that the real one lacks, so this one's may not be real."]}, "run_times": {"this_property": ["r²SCAN+rVV10 relaxation in a fixed cell, 3 runs (5 atoms, 686 k-points, spin-polarised, 1 step): 8 to 9 s each on 16 vCPUs (AMD EPYC), summing to 26 s."]}}